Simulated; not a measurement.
{"formula": "Sr2Pt3ZnAl4", "space_group": "P-4m2", "property": "relaxed structure and formation energy", "method": {"name": "r²SCAN", "program": "our DFT code", "known_error": "On alloys and other crystals with few anions or none in our tests, it missed measured formation enthalpies by 0.05 eV per atom and volumes by 1.5% on average. Its competing phases and elements may have used any of our builds. Put on one zero, their energies agreed within 0.13 meV per atom in nine of ten, but about one magnetic run in fifty ended in another state."}, "notes": ["A learned potential took the relaxation's first steps, and DFT finished it. No distortion of lower symmetry was looked for, except any that an order of spins or orbitals brings, so the crystal may be unstable against one.", "The values with spin–orbit coupling rest on a further run, with no atom moved. All the others leave it out. In our tests on six compounds, our DFT code and VASP differed by 0.01 eV per atom on average in the coupling's effect on the formation energy.", "The hull is built from a list of measured and predicted phases of these elements, in the same method. Most of those were relaxed by a learned potential and then loosely by DFT, which in a few left the potential's cell as it was.", "In our tests the cohesive energies of 22 transition metals missed by 0.4 eV per atom on average, and a compound carries its elements' errors in proportion.", "The states at the Fermi level are averaged over about 0.1 eV.", "A label such as Pt1 counts that element's sites, in the structure's order.", "The formation energy is relative to fcc Sr (ferromagnetic in r²SCAN, unlike the real metal; the moments lower that metal by about 8 meV per Sr atom), fcc Pt, hcp Zn and fcc Al.", "Our list of phases has no other structure of this formula, so none was compared."], "values": {"formation_energy_eV_per_atom": -0.877, "energy_above_hull_meV_per_atom": 37, "cohesive_energy_eV_per_atom": 4.52, "band_gap_eV": 0.0, "states_at_fermi_level_per_eV_per_atom": 0.52, "unenhanced_sommerfeld_coefficient_mJ_per_K2_per_mol_of_atoms": 1.22, "density_g_per_cm3": 7.79, "volume_Å3_per_atom": 19.9, "magnetic_order": "none", "formation_energy_with_spin_orbit_eV_per_atom": -0.862, "band_gap_with_spin_orbit_eV": 0.0, "states_at_fermi_level_with_spin_orbit_per_eV_per_atom": 0.5, "dimensions_of_bonding": 3, "is_polar": false, "nearest_neighbours_Å": {"Pt–Al": 2.55, "Zn–Al": 2.55, "Sr–Al": 3.33}, "neighbours": {"Sr": "8 Al (4 at 3.33 and 4 at 3.43 Å), 6 Pt (4 at 3.36 and 2 at 3.37 Å) and 2 Zn at 3.37 Å", "Pt1": "4 Al at 2.55 Å, 4 Zn at 3.09 Å and 4 Sr at 3.37 Å [distorted cuboctahedron]", "Pt2": "5 Al at 2.56 Å and 4 Sr at 3.36 Å", "Zn": "4 Al at 2.55 Å, 4 Pt at 3.09 Å and 4 Sr at 3.37 Å [distorted cuboctahedron]", "Al1 and Al2": "4 Pt at 2.56 Å, 4 Al at 3.09 Å and 4 Sr at 3.43 Å", "Al3": "3 Pt (2 at 2.55 and 1 at 2.56 Å), 2 Zn at 2.55 Å and 4 Sr at 3.33 Å"}, "lowest_mixture_of_other_formulas": [{"formula": "SrPt2Al2", "space_group": "I4/mmm", "share_of_atoms": 0.4, "formation_energy_eV_per_atom": -1.071, "structure_is_from": "OQMD"}, {"formula": "SrPtAl2", "space_group": "Cmcm", "share_of_atoms": 0.272, "formation_energy_eV_per_atom": -0.888, "structure_is_by_analogy": true}, {"formula": "Sr4Pt9Al13", "space_group": "P-6m2", "share_of_atoms": 0.208, "formation_energy_eV_per_atom": -1.025, "structure_is_by_analogy": true}, {"formula": "SrZn5", "space_group": "Pnma", "share_of_atoms": 0.12, "formation_energy_eV_per_atom": -0.26, "structure_is_from": "the Materials Project"}], "energy_above_that_mixture_meV_per_atom": 37}, "structure": {"cell": {"a": 4.374, "c": 10.4}, "sites": [["Sr", "2g", 0, 0.5, 0.2465], ["Pt", "1a", 0, 0, 0], ["Pt", "2g", 0, 0.5, 0.6272], ["Zn", "1b", 0.5, 0.5, 0], ["Al", "1c", 0.5, 0.5, 0.5], ["Al", "1d", 0, 0, 0.5], ["Al", "2g", 0, 0.5, 0.8732]], "relaxed_in": "r²SCAN", "before_relaxation": {"source": "a calculated one from the Alexandria database", "space_group": "P-4m2", "cell": {"a": 4.381, "c": 10.551}, "sites": [["Sr", "2g", 0, 0.5, 0.2482], ["Pt", "1a", 0, 0, 0], ["Pt", "2g", 0, 0.5, 0.627], ["Zn", "1b", 0.5, 0.5, 0], ["Al", "1c", 0.5, 0.5, 0.5], ["Al", "1d", 0, 0, 0.5], ["Al", "2g", 0, 0.5, 0.8711]]}}, "notes_on_the_results": {"notes": ["No lower state came from starting with parallel spins."]}, "run_times": {"relaxation_and_ground_state": ["The learned potential PET-MAD, first guess at the structure, which DFT may not use (10 atoms): 14 s on 4 vCPUs (AMD EPYC).", "Our DFT code, r²SCAN single point, 5 runs (10 atoms): from 12 s (192 k-points, light settings) to 22 s (192 k-points, spin-polarised, light settings) on 4 vCPUs (AMD EPYC), summing to 90 s.", "Our DFT code, r²SCAN relaxation (10 atoms, 196 k-points, 6 steps): 12 s on 16 vCPUs (AMD EPYC).", "Our DFT code, r²SCAN single point with band energies (10 atoms, 256 k-points, bands at 115 k-points): 13 s on 16 vCPUs (AMD EPYC).", "Our DFT code, r²SCAN single point with density of states (10 atoms, 147 k-points, 1,176-point k-mesh for the density of states): 8 s on 16 vCPUs (AMD EPYC).", "Our DFT code, r²SCAN+SOC single point with density of states (10 atoms, 147 k-points, 1,176-point k-mesh for the density of states): 36 s on 16 vCPUs (AMD EPYC).", "Together these used 25 vCPU-minutes."]}}